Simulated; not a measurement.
{"formula": "WHCl6", "space_group": "P-1", "property": "Bader charges", "method": {"name": "r²SCAN+U+rVV10 (U = 3 eV on W), with Bader's analysis of the density", "program": "our DFT code", "known_error": "In our tests on over 100 crystals, our DFT code's and VASP's mean charges of an element differed by 0.01 e in the median, and by about 0.3 e at most, in perchlorates, where our DFT code's match a calculation with all the electrons."}, "notes": ["Sites are numbered by element in the order of the structure's list, and are given only where an element's atoms differ by 0.05 e or more.", "A Bader charge is not an oxidation state: in a salt it's usually smaller, and in an alloy it also counts how the atoms share the space.", "Our own script averages the atoms' charges, and gives any maximum of the density on a bond between two like atoms of a non-metal or metalloid to those atoms.", "The values leave out spin–orbit coupling.", "The remaining notes are on the crystal's structure and ground state.", "The magnetic orders were compared without spin–orbit coupling, which is strong on W, and can change which is lowest.", "r²SCAN+U+rVV10 can choose the wrong magnetic order, or give one to a crystal that really has none.", "A U can give moments to a compound with one d electron that really has none, as it does the metal SrVO₃, and VO₂, whose ions really pair."], "caution": "The crystal's structure or ground state is in some doubt; see the notes after the results.", "structure": {"cell": {"a": 6.424, "b": 6.111, "c": 6.231, "alpha": 60.74, "beta": 62.11, "gamma": 64.76}, "sites": [["W", "1a", 0, 0, 0], ["H", "1d", 0.5, 0, 0], ["Cl", "2i", 0.2367, 0.2434, 0.609], ["Cl", "2i", 0.2355, 0.6297, 0.9128], ["Cl", "2i", 0.2615, 0.9297, 0.2219]], "relaxed_in": "r²SCAN+U+rVV10 (U = 3 eV on W)", "starting_structure": "a calculated one from the Alexandria database"}, "values": {"mean_charges_e": {"W": 2.36, "H": 0.43, "Cl": -0.46}, "charges_of_unlike_sites_e": {"Cl1": -0.49, "Cl2": -0.46, "Cl3": -0.44}, "mean_basin_volumes_Å3": {"W": 11.7, "H": 2.5, "Cl": 28.0}}, "ground_state": {"method": "r²SCAN+U+rVV10", "program": "our DFT code", "energy_above_hull_meV_per_atom": 33, "magnetic_order": "antiferromagnetic"}, "notes_on_the_results": {"notes": ["The remaining notes are on the crystal's structure and ground state.", "The gap in r²SCAN+U+rVV10 may be too narrow, but a U on Mo or W can also open a gap in a crystal that is really a metal."]}, "run_times": {"this_property": ["Our DFT code, r²SCAN+U+rVV10 single point with Bader charges (16 atoms, 108 k-points, spin-polarised): 43 s on 16 vCPUs (Intel Xeon)."]}}